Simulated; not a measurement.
{"formula": "V12MoAl3", "space_group": "Pmmm", "property": "altermagnetism and spin splitting", "method": {"name": "r²SCAN", "program": "dft", "known_error": "Its classing of a given order agreed with a second analysis for all 137 antiferromagnets in our tests, so it is as sure as the calculated order and structure."}, "notes": ["In the calculated order, spins are opposed in all of the V3–V4 pairs at 2.36 Å and in all of the V4–V4 pairs at 2.39 Å. An element's sites are numbered as they come in the structure. The real crystal's pattern can be another."], "caution": "The crystal's structure or ground state is in some doubt; see the notes after the results.", "structure": {"cell": {"a": 4.761, "b": 4.844, "c": 9.529}, "sites": [["V", "2i", 0.2528, 0, 0], ["V", "2j", 0.2627, 0, 0.5], ["V", "2r", 0, 0.5, 0.1266], ["V", "2r", 0, 0.5, 0.3747], ["V", "4v", 0.5, 0.2531, 0.2503], ["Mo", "1f", 0.5, 0.5, 0], ["Al", "1h", 0.5, 0.5, 0.5], ["Al", "2q", 0, 0, 0.2509]], "relaxed_in": "r²SCAN", "starting_structure": "a calculated one from the Alexandria database"}, "values": {"is_altermagnet": false, "largest_spin_moment_within_a_sphere_μB": 0.41}, "ground_state": {"method": "r²SCAN", "program": "dft", "energy_above_hull_meV_per_atom": 90, "magnetic_order": "antiferromagnetic", "kind_of_order_is_decided_in_this_method": false}, "notes_on_the_results": {"notes": ["It isn't an altermagnet, since a translation takes one spin's atoms to the other's, which makes the two spins' bands the same at every k-point. None of the orders that were searched is one.", "The remaining notes are on the crystal's structure and ground state.", "The magnetic order is undecided, since the lowest states are too close to rank with confidence. Only some starts reach its moments, and DFT often gives such a metal moments that the real one lacks, so this one's may not be real."]}}